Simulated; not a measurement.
{"formula": "KIn3O2F6", "space_group": "P-3m1", "property": "Bader charges", "method": {"name": "r²SCAN, with Bader's analysis of the density", "program": "our DFT code", "known_error": "In our tests on over 100 crystals, our DFT code's and VASP's mean charges of an element differed by 0.01 e in the median, and by about 0.3 e at most, in perchlorates, where our DFT code's match a calculation with all the electrons."}, "notes": ["A Bader charge is not an oxidation state: in a salt it's usually smaller, and in an alloy it also counts how the atoms share the space.", "Our own script averages the atoms' charges, and gives any maximum of the density on a bond between two like atoms of a non-metal or metalloid to those atoms.", "The remaining notes are on the crystal's structure and ground state.", "The gap of a halide in r²SCAN is typically 25 to 35% too narrow, by our tests."], "structure": {"cell": {"a": 6.467, "c": 5.928}, "sites": [["K", "1a", 0, 0, 0], ["In", "3f", 0.5, 0, 0.5], ["O", "2d", "1/3", "2/3", 0.3434], ["F", "6i", 0.1732, 0.8268, 0.6946]], "relaxed_in": "r²SCAN", "starting_structure": "a calculated one, made by putting other elements into a structure from the Materials Project or the Crystallography Open Database and relaxing it with the learned potential PET-OMat"}, "values": {"mean_charges_e": {"K": 0.92, "In": 2.07, "O": -1.22, "F": -0.78}, "mean_basin_volumes_Å3": {"K": 20.2, "In": 12.1, "O": 17.3, "F": 16.6}}, "ground_state": {"method": "r²SCAN", "program": "our DFT code", "energy_above_hull_meV_per_atom": 74, "magnetic_order": "none"}, "notes_on_the_results": {"notes": ["The basins leave out 11% of the cell, where the density is under 0.001 electrons per bohr³."]}, "run_times": {"this_property": ["Our DFT code, r²SCAN single point with Bader charges (12 atoms, 180 k-points): 23 s on 4 vCPUs (Intel Xeon)."]}}